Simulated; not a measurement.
{"formula": "Cs4Rb3KBr8", "space_group": "R-3m", "property": "effective masses", "method": {"name": "r²SCAN+rVV10 without spin–orbit coupling or phonons, as the bare bands' conductivity masses, averaged over each edge's carriers at 300 K", "program": "The DFT code and BoltzTraP2 26.3.1", "known_error": "We have no test on bands as narrow as its holes', whose masses depend strongly on the functional, and whose real carriers often hop as small polarons, while in our tests the electrons' masses of 12 semiconductors were 8% off HSE06's."}, "notes": ["A carrier's mass is the harmonic mean over directions.", "The distance to the next band is the least at one k-point, among the states within 0.1 eV of the edge.", "The calculated cell is nearly 4 copies of a smaller one. That folds the bands, so the next band can be the same one, brought from another wavevector.", "The remaining notes are on the crystal's structure and ground state.", "The gap of a halide in r²SCAN+rVV10 is typically 25 to 35% too narrow, by our tests."], "structure": {"cell": {"a": 9.854, "c": 24.42}, "sites": [["Cs", "3a", 0, 0, 0], ["Cs", "9e", 0.5, 0, 0], ["Rb", "9d", 0.5, 0, 0.5], ["K", "3b", 0, 0, 0.5], ["Br", "6c", 0, 0, 0.2446], ["Br", "18h", 0.1638, 0.8362, 0.5767]], "relaxed_in": "r²SCAN+rVV10", "starting_structure": "a calculated one from the Alexandria database"}, "values": {"electron_mass_mₑ": 0.39, "electron_density_of_states_mass_mₑ": 0.38, "effective_density_of_conduction_states_at_300_K_per_cm3": 5.9e+18, "distance_to_the_next_conduction_band_eV": 0.6, "hole_mass_mₑ": 3.6, "hole_masses_by_direction_mₑ": {"in the ab plane": 3.5, "along c": 3.7}, "hole_density_of_states_mass_mₑ": 7.4, "effective_density_of_valence_states_at_300_K_per_cm3": 5.1e+20, "distance_to_the_next_valence_band_eV": 0.0}, "ground_state": {"method": "r²SCAN+rVV10", "program": "dft", "energy_above_hull_meV_per_atom": 28, "magnetic_order": "none"}, "run_times": {"this_property": ["r²SCAN+rVV10 single point with band energies, 5 runs (16 atoms, 16 k-points): from 13 s (bands at 105 k-points) to 47 s (bands at 320 k-points) on 16 vCPUs, summing to 1.9 min.", "BoltzTraP2, band interpolation and Boltzmann transport (16 atoms, 21 bands, 323 irreducible k-points): 4 s on 4 vCPUs (AMD EPYC).", "Together these used 31 vCPU-minutes."]}}